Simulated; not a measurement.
{"property": "XPS core-level shifts at a defect", "host": "monoclinic HfO₂", "formula": "HfO2", "space_group": "P2_1/c", "defect": "F on a site of O", "symbol": "F_O(+1)", "charge": 1, "series": ["Core-level shifts of the host's atoms around a guest on a site of O in monoclinic HfO₂"], "method": "Every value is calculated by DFT, and not measured, in the plane-wave PAW program VASP 6.6.1. The cell has 144 sites, on a lattice from r²SCAN in our DFT code, with one mean-value k-point, a cutoff of 410 eV and the PAW files F, Hf_sv_GW and O. The start is the lowest state of this charge in an earlier search of many sites, shapes and spins, in r²SCAN and HSE06. Its relaxation is in the meta-GGA r²SCAN, as a closed shell. That state's bonds, charges and core levels are used to choose at most three atoms, within 5.5 Å of the defect. On that structure, r²SCAN, the screened hybrid HSE06 and the GGA PBEsol give each one's binding energy as the difference of two total energies (ΔSCF), without and with a whole core hole. Its electron leaves the cell, the valence electrons relax, and the atoms and the other core electrons are held. The hole has no spin, and there is no spin–orbit coupling. Such an energy holds a constant of the PAW file, so only its shift is given, from a reference in the same supercell. Our own code aligns each cell with the perfect one by its far atoms' core levels, and takes out the potential of a charged defect's images, as Kumagai and Oba's point charges (Phys. Rev. B 89, 195205) in the crystal's calculated static permittivity. Bader charges are from critic2, with the smooth valence density summed in the whole density's basins, so they can differ from all-electron ones. The warm-ups start from neutral atoms' density, which in a charged cell draws a harmless warning from VASP's mixer (BRMIX).", "definitions": "A positive shift is to a higher binding energy. It's that between two peaks of one sample, with one Fermi level, in the limit of few defects. A defect that moves the Fermi level also moves all the peaks together, which isn't counted. A charged defect's own potential is counted, with no screening by free carriers or by a nearby defect of the other sign. The initial-state part is from the Kohn–Sham core level in the ground state, and the screening part is the rest, which is negative where the electrons screen the hole better than at the reference. The final state is the one that an SCF with a closed shell reached, and there are no satellites, widths or intensities. Few atoms lie beside a dilute defect, so a shift doesn't show that its peak could be seen. A small v is a vacancy.", "lab_check": "This method missed its lab check, whose mark was a mean miss of 25%. On 36 shifts of a host's atom with one or two known bonds changed, r²SCAN's mean miss was 0.63 eV, or 56% of the measured shifts' mean size (59% in HSE06 and 52% in PBEsol). Of the 34 that were measured at 0.3 eV or more, it gave 33 the right sign and 1 almost no shift, but it gave the smaller shift of Si–H in silicon the wrong sign. All are lines of O, C, Si, Ge or As, so no metal's line was checked, and none was measured at a lone defect in a bulk crystal. They are of the same bond at a surface, at an interface or in a film, where its strain, screening and charge differ. Our shift was too large in 13 of the 14 where our defect was charged (mostly O–H), and too small in 15 of the 22 where it was neutral. On 6 shifts between two forms of a guest, mostly in heavily doped or implanted samples, r²SCAN's mean miss was 2.55 eV (89%), with every sign right. Most of that miss is from two shifts in SiO₂ between forms of opposite charge, which it made about 2.5 times too large.", "known_error": "In our tests in r²SCAN, a cell about twice as large moved 35 shifts at 16 charged defects by a mean 0.02 eV (1.5% of their mean size) and at most 0.08, and 12 shifts at 6 neutral ones by a mean 0.04 eV (6%) and at most 0.15, at a deep defect in silicon. A cutoff of 600 eV with harder PAW files for the light elements moved 20 shifts by a mean 0.01 eV (0.7%). Like atoms' core levels in the perfect cells differ by up to 0.04 eV, and mostly by under 0.01, so a shift of under 0.1 eV means little. Searching 61 defects again, with three times the random moves, found a lower state at 7 of their 183 stable charges (4%).", "notes": ["F's own line isn't given, as this defect is the reference for F's other forms in this crystal.", "In our tests on a few gas molecules, this PAW file for Hf, with its frozen core, made Hf 4f shifts from the HfO₂ molecule's line about 0.3 eV (19%) larger than all-electron ΔSCF's in PySCF."], "lines": [{"line": "Hf 4f", "atom": "Hf3", "which": "the Hf whose bonds the defect changes most, or one of several such, which is on or near a site of its own, 2.2 Å from the nearest part of the defect", "neighbours_in_r²SCAN": "6 O at 2.04 to 2.22 Å and 1 F at 2.18 Å", "Bader_charge_in_r²SCAN_e": 2.67, "against": "the line of Hf in the perfect crystal", "shift_eV": {"r²SCAN": 0.54, "HSE06": 0.57, "PBEsol": 0.52}, "agreement_between_methods": "The three methods agree on the sign. They span 0.05 eV, or 9% of their mean size.", "parts_in_r²SCAN_eV": {"initial_state": 0.52, "screening": 0.02}, "alignment_and_images_included_in_r²SCAN_eV": 0.18, "reference_sites_in_r²SCAN": [{"neighbours": "7 O at 2.04 to 2.25 Å", "Bader_charge_e": 2.65}]}, {"line": "O 1s", "atom": "O20", "which": "of the O at and around the defect, the one with the largest initial-state shift, which is on or near a site of its own, 4.2 Å from the nearest part of the defect", "neighbours_in_r²SCAN": "4 Hf at 2.10 to 2.29 Å", "Bader_charge_in_r²SCAN_e": -1.34, "against": "the line of O on the same kind of site in the perfect crystal", "shift_eV": {"r²SCAN": 0.45, "HSE06": 0.46, "PBEsol": 0.44}, "shift_from_the_mean_line_of_all_its_sites_eV": {"r²SCAN": 0.7, "HSE06": 0.72, "PBEsol": 0.68}, "agreement_between_methods": "The three methods agree on the sign. They span 0.02 eV, or 4% of their mean size.", "parts_in_r²SCAN_eV": {"initial_state": 0.42, "screening": 0.03}, "alignment_and_images_included_in_r²SCAN_eV": 0.17, "reference_sites_in_r²SCAN": [{"is_this_atom's": true, "share": 0.5, "neighbours": "4 Hf at 2.14 to 2.25 Å", "Bader_charge_e": -1.35, "shift_from_the_mean_eV": 0.24}, {"share": 0.5, "neighbours": "3 Hf at 2.04 to 2.14 Å", "Bader_charge_e": -1.29, "shift_from_the_mean_eV": -0.24}]}], "structure_in_r²SCAN": {"shape": "One F lies on a 3-fold site of O, with 3 Hf at 2.15 to 2.28 Å and 6 O at 2.48 to 2.77 Å. The site of O that holds F is of kind 2 of 2, which has 3 Hf at 2.04 to 2.14 Å in the perfect crystal.", "largest_force_eV_per_Å": 0.02, "triplet_above_the_closed_shell_at_this_structure_and_k_point_eV": 4.71, "nearest_and_most_shifted_atoms": {"columns": "atom, x, y and z (Å from the defect's middle), Bader charge (e), and initial-state shift (eV; Hf 4f and O 1s) from its own site in the perfect crystal, or for one of the defect's own atoms from its reference", "rows": ["F1 0.000 0.000 0.000 -0.79 –", "Hf2 1.792 1.161 0.256 +2.65 +0.42", "Hf3 -1.303 -1.591 0.732 +2.67 +0.52", "Hf4 -0.820 0.715 -2.003 +2.66 +0.43", "O5 -2.253 -0.460 -0.927 -1.35 +0.38", "O6 0.920 1.738 -1.610 -1.30 +0.27", "O7 -0.475 -0.813 2.531 -1.30 +0.24", "O8 0.485 -2.544 0.931 -1.29 +0.26", "O9 0.370 -0.823 -2.613 -1.30 +0.23", "O10 0.490 2.551 0.967 -1.29 +0.26", "O11 2.315 -0.351 1.644 -1.35 +0.25", "O12 2.739 -0.431 -0.956 -1.35 +0.21", "O13 -1.846 2.195 -0.736 -1.35 +0.25", "O14 -2.809 -0.384 1.661 -1.35 +0.22", "O15 -1.897 -2.992 -0.722 -1.35 +0.26", "Hf16 -3.441 1.098 0.248 +2.65 +0.20", "O17 2.833 2.156 1.868 -1.35 +0.31", "O18 3.262 2.236 -0.733 -1.34 +0.37", "O19 -1.444 2.144 -3.359 -1.34 +0.34", "O20 -2.303 -3.034 1.883 -1.34 +0.42"]}, "primitive_cell_Å": ["5.1136 0.0000 -0.0068", "0.0000 5.1816 0.0000", "-0.8647 0.0000 5.2237"], "supercell_matrix": [[-1, 2, -1], [1, 2, 1], [2, -1, -1]], "nearest_image_Å": 12.4}, "run_times": ["r²SCAN relaxation in VASP, with core levels, a triplet's single point and Bader charges (144 atoms): 707 s on 16 vCPUs (AMD EPYC).", "r²SCAN relaxation of the perfect cell in VASP, with core levels and Bader charges (144 atoms): 341 s on 16 vCPUs (AMD EPYC).", "r²SCAN single point in VASP, and its Bader charges in critic2, 2 runs (144 atoms): 274 to 326 s each on 16 vCPUs (AMD EPYC).", "r²SCAN single points without a core hole and with each, in VASP, from a semilocal warm-up, 3 runs (144 atoms): 580 to 891 s each on 16 vCPUs (AMD EPYC).", "HSE06 single point without a core hole, in VASP, from a semilocal warm-up, 2 runs (144 atoms): 1,096 to 1,950 s each on 16 vCPUs (AMD EPYC, Intel Xeon).", "HSE06 single point with a core hole, in VASP, from a semilocal warm-up, 5 runs (144 atoms): 1,254 to 1,667 s each on 16 vCPUs (AMD EPYC, Intel Xeon).", "PBEsol single points without a core hole and with each, in VASP, from a semilocal warm-up, 3 runs (144 atoms): 370 to 549 s each on 16 vCPUs (AMD EPYC, Intel Xeon).", "PBEsol single point without a core hole, in VASP, from a semilocal warm-up (144 atoms): 222 s on 16 vCPUs (AMD EPYC)."]}